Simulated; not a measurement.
{"formula": "Y10Ga3Si3", "space_group": "P-62m", "property": "relaxed structure and formation energy", "method": {"name": "r²SCAN", "program": "dft", "known_error": "On alloys and other crystals with few anions or none in our tests, it missed measured formation enthalpies by 0.05 eV per atom and volumes by 1.5% on average. Its competing phases and elements may have used any of our builds. Put on one zero, their energies agreed within 0.13 meV per atom in nine of ten, but about one magnetic run in fifty ended in another state."}, "notes": ["A learned potential took the relaxation's first steps, and DFT finished it. No distortion of lower symmetry was looked for, except any that an order of spins or orbitals brings, so the crystal may be unstable against one.", "The hull is built from a list of measured and predicted phases of these elements, in the same method. Most of those were relaxed by a learned potential and then loosely by DFT, which in a few left the potential's cell as it was.", "In our tests the cohesive energies of 22 transition metals missed by 0.4 eV per atom on average, and a compound carries its elements' errors in proportion.", "The states at the Fermi level are averaged over about 0.1 eV.", "A label such as Y1 counts that element's sites, in the structure's order.", "The formation energy is relative to hcp Y (ferromagnetic in r²SCAN, unlike the real metal; the moments lower that metal by about 40 meV per Y atom), α-Ga and diamond Si.", "Our list of phases has no other structure of this formula, so none was compared."], "caution": "Some of these results are doubtful; see the notes after them.", "structure": {"cell": {"a": 8.502, "c": 6.554}, "sites": [["Y", "3f", 0.2442, 0, 0], ["Y", "3g", 0.7541, 0, 0.5], ["Y", "4h", "1/3", "2/3", 0.2482], ["Ga", "3f", 0.6014, 0, 0], ["Si", "3g", 0.395, 0, 0.5]], "relaxed_in": "r²SCAN", "before_relaxation": {"source": "a calculated one, made by putting other elements into a structure from the Materials Project or the Crystallography Open Database and relaxing it with the learned potential PET-OMat", "space_group": "P-62m", "cell": {"a": 8.539, "c": 6.465}, "sites": [["Y", "3f", 0.2457, 0, 0], ["Y", "3g", 0.7526, 0, 0.5], ["Y", "4h", "1/3", "2/3", 0.2516], ["Ga", "3f", 0.6045, 0, 0], ["Si", "3g", 0.3935, 0, 0.5]]}}, "values": {"formation_energy_eV_per_atom": -0.689, "energy_above_hull_meV_per_atom": 10, "cohesive_energy_eV_per_atom": 4.67, "band_gap_eV": 0.0, "states_at_fermi_level_per_eV_per_atom": 0.45, "unenhanced_sommerfeld_coefficient_mJ_per_K2_per_mol_of_atoms": 1.07, "density_g_per_cm3": 4.79, "volume_Å3_per_atom": 25.64, "magnetic_order": "ferrimagnetic", "kind_of_order_is_decided_in_this_method": false, "net_moment_μB_per_formula_unit": 0.28, "dimensions_of_bonding": 3, "is_polar": false, "nearest_neighbours_Å": {"Y–Si": 2.94, "Y–Ga": 2.96}, "neighbours": {"Y1": "3 Ga (2 at 2.96 and 1 at 3.04 Å), 2 Si at 3.52 Å and 6 Y (2 at 3.60 and 4 at 3.66 Å)", "Y2": "3 Si (2 at 2.94 and 1 at 3.05 Å), 2 Ga at 3.52 Å and 6 Y (2 at 3.62 and 4 at 3.66 Å)", "Y3": "3 Ga at 3.07 Å, 3 Si at 3.09 Å and 8 Y (1 at 3.25, 1 at 3.30 and 6 at 3.66 Å)", "Ga": "9 Y (7 at 2.96 to 3.07 and 2 at 3.52 Å)", "Si": "9 Y (7 at 2.94 to 3.09 and 2 at 3.52 Å)"}, "shortest_distances_of_other_pairs_Å": {"Ga–Si": 3.72}, "lowest_mixture_of_other_formulas": [{"formula": "Y12Ga7Si", "space_group": "I4/mcm", "share_of_atoms": 0.536, "formation_energy_eV_per_atom": -0.677, "structure_is_by_analogy": true}, {"formula": "Y5Si3", "space_group": "P6_3/mcm", "share_of_atoms": 0.429, "formation_energy_eV_per_atom": -0.784, "structure_is_from": "the Materials Project"}, {"formula": "Y", "share_of_atoms": 0.036}], "energy_above_that_mixture_meV_per_atom": 10}, "notes_on_the_results": {"notes": ["The magnetic order is undecided, since the lowest states are too close to rank with confidence. DFT often gives a metal weak moments that the real one lacks, so this one's may not be real."]}, "run_times": {"relaxation_and_ground_state": ["The learned potential PET-MAD, first guess at the structure, which DFT may not use (16 atoms): 10 s on 4 vCPUs (AMD EPYC).", "r²SCAN single point, 6 runs (16 atoms): from 25 s (96 k-points, light settings) to 79 s (96 k-points, spin-polarised, light settings) on 4 vCPUs, summing to 5.8 min.", "r²SCAN single point, 6 runs (spin-polarised): from 21 s (16 atoms, 96 k-points, light settings) to 88 s (32 atoms, 48 k-points, light settings) on 16 vCPUs (AMD EPYC), summing to 4.1 min.", "r²SCAN relaxation (16 atoms, 150 k-points, spin-polarised, 5 steps): 41 s on 16 vCPUs (AMD EPYC).", "r²SCAN single point with band energies (16 atoms, 288 k-points, bands at 68 k-points, spin-polarised): 58 s on 16 vCPUs (AMD EPYC).", "Together these used 1.9 vCPU-hours."]}}